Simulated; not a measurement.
{"formula": "Cd2Si2AsP3", "space_group": "C2", "property": "point defect", "of": {"defect": "As on P's site", "site": ["P", "4c", 0.2497, 0.2394, 0.2969]}, "method": {"name": "r²SCAN supercell at one k-point, searched from several starting structures in PBEsol, corrected for its size, and set against HSE06's band edges", "program": "VASP 6.6.1, with our DFT code for the band edges and the permittivity, and pydefect 0.10.1 for the correction", "known_error": "This sort of defect wasn't checked systematically, but donors' levels deeper than 0.1 eV were 0.4 eV from measured ones on average, and anion vacancies' 0.6 eV; formation energies were 0.5 eV off for Schottky and Frenkel pairs, nearly all in halides, and a like calculation of neutral oxygen vacancies was 0.8 eV off."}, "notes": ["An electron that might trap itself beside it wasn't sought. Only the nearest neighbours are listed, so longer bonds may be left out.", "The remaining notes are on the crystal's structure and ground state.", "The gap in r²SCAN is typically 20 to 30% too narrow, by our tests."], "structure": {"cell": {"a": 12.007, "b": 5.73, "c": 5.77, "beta": 118.15}, "sites": [["Cd", "4c", 0.1289, 0, 0.8713], ["Si", "4c", 0.1271, 0.4871, 0.3822], ["As", "2a", 0, 0.7016, 0], ["P", "2b", 0, 0.2861, 0.5], ["P", "4c", 0.2497, 0.2394, 0.2969]], "relaxed_in": "r²SCAN", "starting_structure": "a calculated one from the Open Quantum Materials Database"}, "values": {"host_band_gap_eV": 1.91, "stable_charges": [0], "transition_levels": [], "formation_energy_with_fermi_level_at_valence_band_top_eV": {"0": 0.03}, "formation_energy_with_fermi_level_in_mid_gap_eV": 0.03, "growth_for_these_energies": {"favours_the_defect": "most", "chemical_potentials_from_elements_at_0_K_eV": {"As": 0.0, "P": -0.17}, "in_equilibrium_with": ["solid CdSiAs₂ from the Materials Project", "solid CdSiP₂ from the Materials Project"]}}, "ground_state": {"method": "r²SCAN", "program": "our DFT code", "energy_above_hull_meV_per_atom": 3, "magnetic_order": "none"}, "notes_on_the_results": {"notes": ["Charges from +2 to −2 were calculated, in a supercell of 48 atoms whose images lie 10.5 Å apart. There, at one mean-value k-point, away from Γ, VASP relaxed 16 defect structures with PBEsol, and then, with r²SCAN, the best at each charge that the defect held. A relaxation stops, often at its first step in the second functional, once it is predicted to gain under 4 meV more in the first or 8 meV in the second, and that gain is counted. One that runs out of steps may have up to 50 meV left. The size correction (after Kumagai and Oba) uses a static permittivity of 12.1 to 12.8 by axis. Of two sites it is on the one that is lowest at a charge of 0, by 0.04 eV in PBEsol. Its other charges were started only there, and on another site its levels may differ.", "Aligned by the mean electrostatic potential, HSE06's valence-band top lies 0.27 eV below r²SCAN's, and its conduction-band bottom 0.10 eV above r²SCAN's, whose gap is 1.53 eV with the supercell's settings. Unless it is said below, a deep level stays put while those edges move, so its depth changes by that edge's shift.", "The defect is neutral at every Fermi level, with no level in the gap.", "At a charge of 0, it has 2 Si at 2.35 Å and 2 Cd at 2.65 Å, where P had 2 Si at 2.26 Å and 2 Cd at 2.58 Å.", "These energies put the crystal 3 meV per atom above its competing phases of other formulas, which is within the functional's error, so it is taken as level with them, which narrows the chemical potentials' range or fixes them."]}, "run_times": {"this_property": ["Our DFT code, r²SCAN single point (8 atoms, 60 k-points): 8 s on 4 vCPUs (AMD EPYC).", "Our DFT code, HSE06 single point with band energies (8 atoms, 60 k-points, bands at 5 k-points): 96 s on 16 vCPUs (AMD EPYC).", "Our DFT code, r²SCAN single point with band energies (8 atoms, 5×5×5 k-mesh, bands at 4 k-points): 11 s on 4 vCPUs (AMD EPYC).", "Our DFT code, r²SCAN DFPT Γ-point phonons, permittivity and Born charges with their ground state (8 atoms, 96 k-points, further k-points of its own for the field's response): 45 s on 16 vCPUs (AMD EPYC).", "pydefect, finite-size charge corrections, 12 runs: 2 to 3 s each on 4 vCPUs, summing to 27 s.", "Its runs, timed or not, include those on the perfect crystal, and any on an element, but not those behind its hull of competing phases."]}}